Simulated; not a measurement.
{"fragment": "Mo(cyclo[C(CH2CH2)CHCHCHCH])(EtCp)", "formula": "MoC14H17", "abbreviations": {"EtCp": "ethylcyclopentadienyl, C7H9"}, "face": "Mo(110)", "about": "Part of a network of reactions for the thermal atomic layer deposition of Mo on itself. The slab was cut from the crystal at rev-vdW-DF2's lattice (a = 3.149 Å), and is 6.7 Å thick, with its lowest 50% of atoms held. In rev-vdW-DF2's tests of this slab with Cl, CO and an adatom, a finer k-mesh than the energies' moved an energy of adsorption by up to 0.03 eV (1.5%), a wider cell (where the site was the same) by 0.02 eV (0.8%), and more held layers by 0.02 eV (0.9%), where the percentages are of those energies' mean size. ", "method": "Plane-wave PAW DFT. rev-vdW-DF2 made the structures and vibrations, from starts that learned potentials proposed, and r²SCAN+rVV10, optB88-vdW and RPBE are single points on those structures. optB88-vdW is close kin to rev-vdW-DF2, so their agreement shows little, and RPBE has no dispersion, so it binds large fragments too weakly. A star marks what is adsorbed. Each fragment is alone in its cell on a clean face, where a film that grows is crowded and rough. Energies are electronic, with no zero-point energy unless they say so. The slab is Mo100, with its lowest 50 atoms held, in a cell of 1.75 nm² by 25 Å, with a dipole correction. Its k-mesh is 2×2 shifted for structures and 3×3 for energies, which are extrapolated from a Gaussian smearing of 0.2 eV. Each energy had a search for lower electronic states. rev-vdW-DF2's also tested for a magnet, and the other methods have spin only where it found one. Free molecules and solids were relaxed in rev-vdW-DF2 too, in cells and meshes of their own, and each method has one cutoff for them and the slab. Atoms count as bonded within 1.22 times the sum of their covalent radii plus 0.1 Å, and hollows of different stacking aren't told apart. Wavenumbers are with the slab held still, so by the reduced mass the stretch of a bond to one of its atoms is too low, by up to about half where that atom is much the lighter.", "search": "The learned potential PET-MAD relaxed 112 starts, which were made by docking it at random sites. It then tried 96 changes to the lowest. Another learned potential relaxed 144 more starts. DFT relaxed 5 of the proposed structures. Its state came from none of those searches' starts, but from a second search or a saddle's descent.", "known_errors": ["Against 9 binding energies of H, O and small molecules on Ru, Rh and Ir, derived from measurements, the mean absolute error was 0.33 eV (29% of the mean size) in rev-vdW-DF2, 0.49 (43%) in r²SCAN+rVV10, 0.33 (29%) in optB88-vdW and 0.29 (25%) in RPBE. In rev-vdW-DF2, all of them were too strong. RPBE's error is mostly that of NH₃ and two alkanes, which it binds too weakly or not at all. In rev-vdW-DF2, 7 differences between them of over 0.2 eV (0.61 on average) were 25% off, and 100% had the right sign. So rev-vdW-DF2 missed our pass mark (0.2 eV and 25%, with differences under 50% off and 85% right in sign). Trends between faces are barely tested. No measured case had a halogen, a precursor or a large ligand, or was on Mo or a compound.", "In all 26 whole reactions that were checked against tabulated enthalpies (of metal halides, carbonyls and RuO₄), all four methods put the way from the gaseous precursor to the film too far uphill, by a mean 1.6 to 1.9 eV a molecule (47% to 57% of the mean size). Their spread doesn't show this error, and how it's shared among the steps is unknown.", "A random 75 early fragments were searched again, about three times as hard and from another seed. In rev-vdW-DF2 that found a state over 0.1 eV lower (3% of a mean formation energy) in 6 of them, by at most 0.8 eV. The larger ones among them had had about 50 to 65 starts on PET-MAD, where later ones have 112."], "first_starts_that_became_something_else_on_PET-MAD": {"Mo(cyclo[C(CH2CH2)CHCHCHCH])(cyclo[C(CH2CH3)CHCCHCH])* + H*": 3, "Mo(cyclo[C(CH2CH2)CHCCHCH])(EtCp)* + H*": 3, "Mo(cyclo[C(CH2CH2)CCCHCH])(EtCp)* + 2 H*": 2, "MoH(cyclo[C(CH2CH2)CHCHCHCH])(cyclo[C(CH2CH3)CHCCHCH])*": 2, "others": 6}, "formation_energy_eV": {"reaction": "Mo(solid) + 14 CH4(g) → Mo(cyclo[C(CH2CH2)CHCHCHCH])(EtCp)* + 19.5 H2(g)", "rev-vdW-DF2": 10.41, "r²SCAN+rVV10": 11.82, "optB88-vdW": 10.68, "RPBE": 15.65, "range": "5.24 eV, 43% of their mean size (1.41 eV without RPBE)", "signs": "agree"}, "in_rev-vdW-DF2": {"bonded": "Mo to 4 Mo; C to 1 Mo (×4); H to 1 Mo; C to 2 Mo (×7)", "bonds_to_the_slab_Å": {"Mo1–Mo(s)": [2.43, 2.46, 2.83, 2.84], "C2–Mo(s)": [2.41], "H3–Mo(s)": [2.01], "C8–Mo(s)": [2.23], "C9–Mo(s)": [2.4, 2.51], "C11–Mo(s)": [2.34, 2.53], "C13–Mo(s)": [2.35, 2.48], "C15–Mo(s)": [2.41, 2.47], "C24–Mo(s)": [2.16], "C25–Mo(s)": [2.35, 2.56], "C27–Mo(s)": [2.2], "C29–Mo(s)": [2.39, 2.66], "C31–Mo(s)": [2.3, 2.42]}, "own_bonds_Å": {"Mo1–C2": 2.2, "C2–H3": 1.16, "C2–C5": 1.55, "C5–C8": 1.52, "C8–C9": 1.46, "C9–C11": 1.48, "C11–C13": 1.5, "C8–C15": 1.46, "C13–C15": 1.49, "Mo1–C21": 2.55, "C17–C21": 1.53, "Mo1–C24": 2.56, "C21–C24": 1.53, "C24–C25": 1.51, "C25–C27": 1.48, "C27–C29": 1.49, "C24–C31": 1.52, "C29–C31": 1.51}, "bader_charge_e": -2.42, "bader_charges_e": {"Mo1": 0.4, "C2": -0.42, "C5": 0.07, "C8": -0.15, "C9": -0.26, "C11": -0.27, "C13": -0.28, "C15": -0.26, "C17": 0.04, "C21": -0.02, "C24": -0.29, "C25": -0.3, "C27": -0.22, "C29": -0.28, "C31": -0.31}, "work_function_eV": {"clean": 4.84, "with_it": 3.67}, "d_band_centre_of_the_bonded_atoms_when_clean_eV": -0.2, "largest_move_of_a_slab_atom_Å": 0.2, "wavenumbers_cm-1": "67 90 92 111 119 129 132 139 152 170 215 219 243 248 263 273 279 310 321 330 365 376 406 423 507 518 537 539 559 656 674 701 703 732 738 758 759 761 779 781 841 864 868 872 882 893 894 908 927 928 945 981 993 998 1031 1037 1048 1097 1119 1126 1161 1176 1184 1199 1212 1228 1237 1252 1264 1270 1278 1291 1339 1353 1384 1397 1407 1440 1445 2242 2745 2786 2819 2871 2903 2904 2951 2990 3011 3014 3022 3024 3024 3027 3039 3049", "poses_and_their_eV_above_it_on_the_structures_mesh": [["Mo to 4 Mo; C to 1 Mo (×4); H to 1 Mo; C to 2 Mo (×7)", 0.0], ["Mo to 4 Mo; C to 1 Mo (×3); H to 1 Mo; C to 2 Mo (×4)", 0.08], ["Mo to 4 Mo; C to 2 Mo (×3); H to 1 Mo; C to 1 Mo (×2); C to 3 Mo", 0.16], ["Mo to 4 Mo; C to 3 Mo (×2); H to 1 Mo; C to 1 Mo (×4); C to 2 Mo", 0.27]], "structure_Å": "Mo1 0.00 0.00 1.90; C2 -1.41 1.57 2.52; H3 -2.39 1.92 1.99; H4 -1.88 0.94 3.31; C5 -0.82 2.84 3.17; H6 -1.64 3.40 3.65; H7 -0.15 2.53 3.99; C8 -0.06 3.84 2.30; C9 -0.48 5.22 2.12; H10 -1.44 5.54 2.55; C11 0.69 6.12 2.05; H12 0.72 7.02 2.67; C13 1.90 5.23 2.04; H14 2.75 5.51 2.66; C15 1.38 3.84 2.11; H16 1.98 3.02 2.52; C17 2.11 -1.80 4.89; H18 3.18 -1.55 4.88; H19 2.01 -2.90 4.84; H20 1.67 -1.45 5.83; C21 1.40 -1.16 3.69; H22 1.48 -0.04 3.80; H23 0.31 -1.42 3.76; C24 1.95 -1.59 2.33; C25 1.84 -3.06 2.01; H26 0.96 -3.59 2.41; C27 3.18 -3.68 2.13; H28 3.34 -4.55 2.78; C29 4.19 -2.59 2.06; H30 5.07 -2.66 2.71; C31 3.42 -1.29 2.06; H32 3.83 -0.43 2.59; Mo(s) -1.82 1.32 0.16; Mo(s) -0.95 -1.27 0.05; Mo(s) 0.94 1.28 0.02; Mo(s) 1.88 -1.26 0.20; Mo(s) -0.03 3.85 0.08; Mo(s) -0.88 6.42 0.08; Mo(s) 1.81 6.43 0.02; Mo(s) 2.71 3.91 0.09; Mo(s) 2.72 -3.91 0.00; Mo(s) 5.48 -3.77 0.05; Mo(s) 4.53 -1.33 0.05"}, "notes_on_the_results": {"doubts": ["It has a ring that lies on the slab, and holds its Mo by only one carbon, so it's well on the way to splitting."]}, "run_times": ["a search for a fragment's poses with the learned potential PET-MAD (132 atoms): 1,298 s on 16 vCPUs (Intel Xeon).", "relaxations with a learned potential, and not DFT (132 atoms): 32 s on one shared H100.", "rev-vdW-DF2 relaxation of a slab, 6 runs (100 to 132 atoms): 112 to 1,075 s each on 16 vCPUs (AMD EPYC, Intel Xeon).", "rev-vdW-DF2 single point on a slab, with a search for lower electronic states, 4 runs (100 to 132 atoms): 64 to 840 s each on 16 vCPUs (AMD EPYC).", "r²SCAN+rVV10 single point on a slab, with a search for lower electronic states, 2 runs (100 to 132 atoms): 253 to 359 s each on 16 vCPUs (AMD EPYC).", "optB88-vdW single point on a slab, with a search for lower electronic states, 2 runs (100 to 132 atoms): 78 to 123 s each on 16 vCPUs (AMD EPYC).", "RPBE single point on a slab, with a search for lower electronic states, 2 runs (100 to 132 atoms): 63 to 123 s each on 16 vCPUs (AMD EPYC).", "rev-vdW-DF2 force constants of an adsorbate by finite differences in the DFT code, 6 runs (132 atoms): 1,241 to 1,897 s each on 16 vCPUs (AMD EPYC, Intel Xeon)."]}